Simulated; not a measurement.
{"formula": "Y6Sn2AsTe3", "space_group": "C2/m", "property": "Mössbauer parameters", "of": {"nucleus": "119Sn"}, "method": {"name": "r²SCAN+rVV10", "program": "dft", "known_error": "In our tests its isomer shifts missed 27 measured ones by 0.12 mm/s on average, and its splittings were typically a quarter off, and too large for tin(II)."}, "notes": ["The parameters are for atoms at rest. Velocities are for the γ ray of 23.87 keV. The splitting has the sign of eQVzz, for the excited level's tabulated quadrupole moment Q of −132 mb (Stone, IAEA, INDC(NDS)-0833, 2021).", "The isomer shift is against CaSnO₃ or SnO₂, from the density at the nucleus by a straight line that is fitted to the measured shifts of 27 sites. How well it ranks similar crystals hasn't been tested.", "Spin–orbit coupling is left out, which can move the gradients at and beside Sn and Te. In our tests it moved some heavy elements' by next to nothing, and Bi's in Bi₂Se₃ by over half."], "values": {"sites": {"Sn": {"isomer_shift_mm_per_s": 1.87, "quadrupole_splitting_mm_per_s": -0.09, "Vzz_1e21_V_per_m2": 1.07, "asymmetry": 0.08, "Vzz_axis": "at 53° to its shortest bond (to Y)"}}}, "structure": {"cell": {"a": 18.928, "b": 4.316, "c": 8.697, "beta": 103.64}, "sites": [["Y", "4i", 0.1584, 0, 0.0875], ["Y", "4i", 0.169, 0, 0.5748], ["Y", "4i", 0.4966, 0, 0.7691], ["Sn", "4i", 0.334, 0, 0.669], ["As", "2a", 0, 0, 0], ["Te", "2c", 0, 0, 0.5], ["Te", "4i", 0.3332, 0, 0.1659]], "relaxed_in": "r²SCAN+rVV10", "starting_structure": "a guess, made by putting other elements into a known structure and scaling its cell"}, "ground_state": {"method": "r²SCAN+rVV10", "program": "dft", "energy_above_hull_meV_per_atom": 11, "magnetic_order": "none"}, "notes_on_the_results": {"notes": ["At Sn, a coarser mesh of k-points changes the quadrupole splitting by 0.01 mm/s.", "By Löwdin's projections, Sn's valence shell holds 1.37 s and 3.41 p electrons, of which the p orbital along the axis of Vzz holds 1.16 electrons, and the two across it 1.13 each on average. These counts move charge from anions to cations, so they compare only between sites with like neighbours, and to about 0.03 electron. In our tests an imbalance of under 0.2 electron followed the gradient poorly. In a few test crystals an s electron was worth about +3.6 mm/s of shift, and a p electron −0.4."]}, "run_times": {"this_property": ["r²SCAN+rVV10 single point with electric field gradients, 2 runs (12 atoms): 20 s (288 k-points) and 29 s (600 k-points) on 16 vCPUs (AMD EPYC).", "r²SCAN+rVV10 single point (12 atoms, 288 k-points): 26 s on 16 vCPUs (AMD EPYC).", "Together these used 20 vCPU-minutes."]}}